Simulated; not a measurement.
{"formula": "Cu3GaAl2Se6", "space_group": "C2", "property": "point defect", "of": {"defect": "Cu on Ga's site"}, "method": {"name": "r²SCAN supercell at one k-point, searched from several starting structures in PBEsol, corrected for its size, and set against HSE06's band edges", "program": "VASP 6.6.1, with our DFT code for the band edges and the permittivity, and pydefect 0.10.1 for the correction", "known_error": "This sort of defect wasn't checked systematically, but donors' levels deeper than 0.1 eV were 0.4 eV from measured ones on average, and anion vacancies' 0.6 eV; formation energies were 0.5 eV off for Schottky and Frenkel pairs, nearly all in halides, and a like calculation of neutral oxygen vacancies was 0.8 eV off."}, "notes": ["Charges from +2 to −4 were calculated, in a supercell of 72 atoms whose images lie 11.1 Å apart. There, at one mean-value k-point, away from Γ, VASP relaxed 20 defect structures with PBEsol, and then, with r²SCAN, the best at each charge that the defect held. A relaxation stops, often at its first step in the second functional, once it is predicted to gain under 4 meV more in the first or 8 meV in the second, and that gain is counted. One that runs out of steps may have up to 50 meV left. The size correction (after Kumagai and Oba) uses a static permittivity of 9.6 to 10.1 by axis.", "Where Cu has a partly filled d or f shell, its levels are less sure, since r²SCAN misplaces such a shell.", "Each charge's spin was chosen in PBEsol, at a k-point that splits degenerate levels, so a higher one may be the true one. Only the nearest neighbours are listed, so longer bonds may be left out.", "The remaining notes are on the crystal's structure and ground state.", "r²SCAN puts Cu's and Ag's filled d levels too high, so such a compound's gap is typically 0.6 to 1.1 eV too narrow, and can close."], "structure": {"cell": {"a": 7.919, "b": 11.061, "c": 12.521, "beta": 108.43}, "sites": [["Cu", "2a", 0, 0, 0], ["Cu", "2b", 0, 0.2517, 0.5], ["Cu", "4c", 0.1665, 0.5008, 0.3336], ["Cu", "4c", 0.1666, 0.75, 0.8328], ["Ga", "4c", 0.1668, 0.2505, 0.8337], ["Al", "2a", 0, 0.5005, 0], ["Al", "2b", 0, 0.7507, 0.5], ["Al", "4c", 0.1669, 1.0006, 0.3334], ["Se", "4c", 0.0822, 0.6245, 0.1665], ["Se", "4c", 0.0814, 0.8758, 0.6656], ["Se", "4c", 0.0834, 0.3765, 0.6662], ["Se", "4c", 0.0845, 0.1244, 0.1669], ["Se", "4c", 0.25, 0.3762, 0.0013], ["Se", "4c", 0.2495, 0.626, 0.5011]], "relaxed_in": "r²SCAN", "starting_structure": "a guess, made by putting other elements into another crystal's structure, and relaxing or resizing it with learned potentials"}, "values": {"host_band_gap_eV": 1.91, "stable_charges": null, "transition_levels": [{"charges": "0/-1", "above_valence_band_eV": null, "below_conduction_band_eV": null}, {"charges": "-1/-2", "above_valence_band_eV": null, "below_conduction_band_eV": null}], "formation_energy_with_fermi_level_at_valence_band_top_eV": {"0": null, "-1": null, "-2": 2.37}, "formation_energy_with_fermi_level_in_mid_gap_eV": null, "growth_for_these_energies": {"favours_the_defect": "most", "chemical_potentials_from_elements_at_0_K_eV": {"Cu": 0.0, "Ga": -1.34}, "in_equilibrium_with": ["solid CuAlSe₂ from the Materials Project", "solid Cu₂GaSe₃ from OQMD"]}, "opposite_growth": {"chemical_potentials_from_elements_at_0_K_eV": {"Cu": 0.0, "Ga": -0.47}, "in_equilibrium_with": ["solid CuAlSe₂ from the Materials Project", "solid GaSe from the Materials Project"], "adds_to_formation_energy_eV": 0.87}, "unpaired_electrons": {"0": 2, "-1": 1, "-2": 0}}, "ground_state": {"method": "r²SCAN", "program": "our DFT code", "energy_above_hull_meV_per_atom": 1, "magnetic_order": "none"}, "notes_on_the_results": {"notes": ["Aligned by the mean electrostatic potential, HSE06's valence-band top lies 0.66 eV below r²SCAN's, and its conduction-band bottom 0.14 eV above r²SCAN's, whose gap is 1.12 eV with the supercell's settings. Unless it is said below, a deep level stays put while those edges move, so its depth changes by that edge's shift.", "At a charge of 0 the hole has a wide orbital made of the band's own states, so that hole's energy is counted from the valence-band top, and moves with it from r²SCAN to HSE06.", "At a charge of −2, it has 4 Se at 2.41 Å, where Ga had 4 Se at 2.43 Å. At a charge of −1, with one unpaired electron, it has 4 Se at 2.40 Å, where Ga had 4 Se at 2.43 Å. At a charge of 0, with two unpaired electrons, it has 4 Se at 2.39 to 2.42 Å, where Ga had 4 Se at 2.43 Å.", "The following capture's numbers are only for information, and aren't settled, since the energy of one of its two charges isn't. At a charge of −2 the defect can capture a hole from the valence-band top, which frees 1.33 eV. The atoms then move, by 1.0 amu^½ Å in mass-weighted distance, and give 0.06 eV to phonons, so the emission peaks at 1.27 eV. Of that relaxation, 0.04 eV is the correction for the cell's size, mostly for the ions' polarisation beyond it. The motion and its forces are only those within the cell. They relax too little within the cell for the phonons' energy to be told from noise, but by a classical estimate the band is 0.13 eV wide at half its height at 300 K. As it came, that energy is 36 meV, for a Huang–Rhys factor of 1.6, which is only for information. The two states' parabolas cross 6.8 eV up, which is the classical barrier to capture without light. Any error in HSE06's gap passes into these energies. With so little relaxation the barrier can't be told from noise either. In our tests in GaN, this method's emission peaks were 0.15 to 0.9 eV too low.", "This method gives each carrier all of its band edge's move from r²SCAN to HSE06, or none of it, though a carrier may really take a part. Carriers that several atoms near the defect share are given none, which may leave the calculated state too low at a charge of +1, 0 and −1. Carriers in a wide orbital are given all of it, which raises the calculated state by 1.3 eV at a charge of +1, and may be too much. So the energy at a charge of +1, 0 or −1 turns on that, and isn't settled. That leaves the list of stable charges, the formation energy in mid-gap and the levels (0/−1) and (−1/−2) unsettled.", "These numbers aren't settled, and are only for information. The charges that came out stable are 0, −1 and −2. With the Fermi level at the valence-band top, the formation energy came out at 1.01 eV at a charge of +1, 0.86 eV at 0 and 1.04 eV at −1. Counted from the valence-band top, the runs put the level (0/−1) at 0.18 eV and the level (−1/−2) at 1.33 eV. In mid-gap the formation energy came out at 0.09 eV.", "With the Fermi level less than 0.73 eV below the conduction-band bottom its energy is below zero, so it would form until it had pushed the Fermi level back."]}, "run_times": {"this_property": ["Our DFT code, r²SCAN single point (24 atoms, 24 k-points): 23 s on 4 vCPUs (AMD EPYC).", "Our DFT code, HSE06 single point with band energies (24 atoms, 45 k-points, bands at 1 k-point): 8.0 min on 32 vCPUs (AMD EPYC).", "Our DFT code, r²SCAN single point with band energies (24 atoms, 45 k-points, bands at 4 k-points): 18 s on 16 vCPUs (AMD EPYC).", "Our DFT code, r²SCAN DFPT Γ-point phonons, permittivity and Born charges with their ground state (24 atoms, 45 k-points, 192-point k-mesh for the density and further k-points of its own for the field's response): 12 min on 16 vCPUs (AMD EPYC).", "pydefect, finite-size charge corrections, 22 runs: 2 to 4 s each on 4 vCPUs, summing to 62 s.", "Its runs, timed or not, include those on the perfect crystal, and any on an element, but not those behind its hull of competing phases."]}}